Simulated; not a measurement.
{"formula": "BaCaMnS3", "space_group": "Pnma", "property": "electric field gradients and quadrupole couplings", "method": {"name": "r²SCAN", "program": "dft", "known_error": "In our tests on 74 crystals, none a known magnet or with a U, 83 quadrupole couplings lay typically 10% from the measured ones, but small ones can be far off, and in four salts with nearly degenerate d orbitals Fe's Mössbauer splittings were mostly 1.6 to 3 times too large."}, "notes": ["The gradients are for atoms at rest. Vzz is the tensor's principal value of largest size. A coupling is the size of eQVzz/h, for the isotope's tabulated quadrupole moment Q (Stone, IAEA, INDC(NDS)-0833, 2021). A site's number counts its element's sites in the structure's order.", "The gradients are those of the magnetic state, whose order, uneven filling of the orbitals or slight distortion can give a site a gradient or an asymmetry that the structure's symmetry forbids. Where it makes a site's atoms differ, the largest is given. An NQR line leaves out the hyperfine field of that order, which would split it.", "The remaining notes are on the crystal's structure and ground state.", "r²SCAN can choose the wrong magnetic order, or give one to a crystal that really has none."], "caution": "Some of these results are doubtful; see the notes after them.", "structure": {"cell": {"a": 8.547, "b": 4.029, "c": 17.048}, "sites": [["Ba", "4c", 0.2361, 0.25, 0.0406], ["Ca", "4c", 0.0755, 0.25, 0.7782], ["Mn", "4c", 0.1291, 0.25, 0.3619], ["S", "4c", 0.0061, 0.25, 0.6052], ["S", "4c", 0.1852, 0.25, 0.227], ["S", "4c", 0.3835, 0.25, 0.4141]], "relaxed_in": "r²SCAN", "starting_structure": "a calculated one from the Open Quantum Materials Database"}, "values": {"sites": {"Ba": {"Vzz_1e21_V_per_m2": 9.3, "asymmetry": 0.85, "isotope": "137Ba", "quadrupole_coupling_size_MHz": 53.1, "highest_NQR_line_MHz": 29.5}, "Ca": {"Vzz_1e21_V_per_m2": -0.65, "asymmetry": 0.29, "isotope": "43Ca", "quadrupole_coupling_size_MHz": 0.64, "highest_NQR_line_MHz": 0.136}, "Mn": {"Vzz_1e21_V_per_m2": -0.65, "asymmetry": 0.87, "Vzz_axis": "at 35° to its shortest bond (to S)", "isotope": "55Mn", "quadrupole_coupling_size_MHz": 5.18, "highest_NQR_line_MHz": 1.4}, "S1": {"Vzz_1e21_V_per_m2": 2.73, "asymmetry": 0.47, "isotope": "33S", "quadrupole_coupling_size_MHz": 4.58, "highest_NQR_line_MHz": 2.37}, "S2": {"Vzz_1e21_V_per_m2": 1.1, "asymmetry": 0.98, "isotope": "33S", "quadrupole_coupling_size_MHz": 1.85, "highest_NQR_line_MHz": 1.06}, "S3": {"Vzz_1e21_V_per_m2": 1.39, "asymmetry": 0.2, "isotope": "33S", "quadrupole_coupling_size_MHz": 2.32, "highest_NQR_line_MHz": 1.17}}}, "ground_state": {"method": "r²SCAN", "program": "dft", "energy_above_hull_meV_per_atom": 69, "magnetic_order": "antiferromagnetic"}, "notes_on_the_results": {"notes": ["By Löwdin's projections, Mn's d orbitals hold 5.43 electrons, and dxy + dx²−y² − (dxz + dyz)/2 − dz² is −0.01, with z along the axis of Vzz. These counts move charge from anions to cations, so they compare only between sites with like neighbours, and to about 0.03 electron. A positive imbalance makes Vzz more positive, but uneven p orbitals, which aren't counted, often outweigh it.", "Where the asymmetry is near 1, Vzz's sign and axis say little.", "The remaining notes are on the crystal's structure and ground state.", "Without a U, the gap in r²SCAN of a compound with moments on an open d shell can be several times too narrow."]}, "run_times": {"this_property": ["r²SCAN single point with electric field gradients (48 atoms, 48 k-points, spin-polarised): 4.0 min on 16 vCPUs (Intel Xeon).", "r²SCAN single point (48 atoms, 48 k-points, spin-polarised): 4.2 min on 16 vCPUs (Intel Xeon).", "Together these used 2.2 vCPU-hours."]}}